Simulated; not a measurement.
{"formula": "TiSnBi", "space_group": "Fddd", "property": "electric field gradients and quadrupole couplings", "method": {"name": "r²SCAN", "program": "dft", "known_error": "In our tests on 74 crystals, 83 quadrupole couplings of various elements lay typically 10% from the measured ones, and within 25% four times in five, though small ones can be far off."}, "notes": ["The gradients are for atoms at rest. Vzz is the tensor's principal value of largest size. A coupling is the size of eQVzz/h, for the isotope's tabulated quadrupole moment Q (Stone, IAEA, INDC(NDS)-0833, 2021, and for Bi arXiv:2503.19488). The gradients are calculated with harder PAW data than usual, which can change the gradients at elements other than Bi by about a tenth.", "Spin–orbit coupling is left out, which can move the gradients at and beside Sn and Bi. In our tests it moved some heavy elements' by next to nothing, and Bi's in Bi₂Se₃ by over half."], "caution": "Some of these results are doubtful; see the notes after them.", "values": {"sites": {"Ti": {"Vzz_1e21_V_per_m2": -4.39, "asymmetry": 0.43, "isotope": "49Ti", "quadrupole_coupling_size_MHz": 26.2, "highest_NQR_line_MHz": 5.51}, "Sn": {"Vzz_1e21_V_per_m2": -28.2, "asymmetry": 0.49}, "Bi": {"Vzz_1e21_V_per_m2": -65.3, "asymmetry": 0.5, "Vzz_axis": "at 24° to its shortest bond (to Ti)", "isotope": "209Bi", "quadrupole_coupling_size_MHz": 667, "highest_NQR_line_MHz": 109}}}, "structure": {"origin_choice": 2, "cell": {"a": 5.724, "b": 9.948, "c": 19.56}, "sites": [["Ti", "16g", 0.125, 0.125, 0.2518], ["Sn", "16g", 0.125, 0.125, 0.5408], ["Bi", "16f", 0.125, 0.2934, 0.125]], "relaxed_in": "r²SCAN", "starting_structure": "a calculated one from the Alexandria database"}, "ground_state": {"method": "r²SCAN", "program": "dft", "energy_above_hull_meV_per_atom": 81, "magnetic_order": "none"}, "notes_on_the_results": {"notes": ["By Löwdin's projections, Bi's p orbital along the axis of Vzz holds 1.26 electrons, and the two across it 1.01 each on average. These counts move charge from anions to cations, so they compare only between sites with like neighbours, and to about 0.03 electron. In our tests such counts followed large changes of a gradient, but not always those of about 10%.", "At Ti and Sn, a coarser mesh of k-points may change the gradient by up to a quarter, or by 0.04 × 10²¹ V/m² where it is small.", "The remaining notes are on the crystal's structure and ground state.", "Another structure of this formula, one built by analogy in space group Fddd too but with its atoms arranged differently, lies 38 meV per atom below the crystal."]}, "run_times": {"this_property": ["r²SCAN single point with electric field gradients, 2 runs (12 atoms, 800 eV cutoff): 36 s (320 k-points) and 70 s (675 k-points) on 16 vCPUs (Intel Xeon).", "r²SCAN single point (12 atoms, 320 k-points): 23 s on 16 vCPUs (Intel Xeon).", "Together these used 34 vCPU-minutes."]}}